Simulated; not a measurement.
{"material": "amorphous Hf₅₇Mg₄₃ oxide", "nominal_atomic_percent": {"Hf": 22.18, "Mg": 16.73, "O": 61.09}, "how_its_cells_were_made": "The learned potential PET-MAD-S 1.6 cooled 6 melts of about 99 atoms (starting temperature 4100 to 4400 K) at 90 to 97 K/ps, with its pressure corrected to DFT's, to 45% of their starting temperature, and then to 300 K in a few ps. VASP, in r²SCAN+rVV10 without spin, then relaxed each glass's atoms and volume at 0 K. Springs kept the hot anions from pairing. So fast a quench leaves more disorder than a real glass has, and the composition may really crystallise or unmix.", "cells": 6, "density": {"method": "The volume that VASP's r²SCAN+rVV10 gave after the learned potential's quench.", "known_error": "It was 4% from the measured density (root mean square) in 45 oxide glasses and dense films.", "g_per_cm3": 7.46}, "thermal_conductivity": {"method": "Calculated by the harmonic theory of Allen and Feldman, in r²SCAN+rVV10 without spin, by our plane-wave PAW DFT code. That relaxed each cell's atoms again at its volume, to 0.003 eV/Å, and found its force constants by perturbation theory, at 500 eV and Γ. They were interpolated to 4×4×4 wavevectors, with the long-ranged forces of the Born charges. A mode's diffusivity sums its couplings to the others by the heat flux, and we gave that sum's delta function a Gaussian's standard deviation of 1.2 meV, which is four spacings of the lower half of the modes. The modes have Bose–Einstein statistics, and the structure is frozen at every temperature. Anharmonicity, the long free paths of sound waves, any electrons' heat and a film's interfaces are left out.", "known_error": "It usually reads low, and it failed its check on films. For about 55 bulk oxide glasses at room temperature, it gave a median 0.8 of the measured value, and 0.65 to 1.1 for eight in ten. About a quarter of those were measured as diffusivities, which we multiplied by our own heat capacities. For 19 oxide and nitride films the median was 0.8 too, but that range was 0.5 to 1.6, and it predicted the changes between one laboratory's films no better than assuming none. In–Zn and In–Ga–Zn oxides read 0.45 to 0.75, and no oxide of Hf or Zr could be checked. Other temperatures are nearly unchecked, and the cold values can be much lower still, as Si₃N₄'s was at 100 K.", "numerical_tests": "In tests on three to fourteen oxide cells each, other k-points, a higher cutoff or HSE06 moved the value at 300 K by under 2%. Twice the atoms moved Al₂O₃'s by 2%, and SiO₂'s by −1 ± 8%. VASP's force constants, with our own sum, agreed within 3% in two cells.", "cautions": ["Some of these results are doubtful; see the notes after them."], "at_300_k_w_per_m_k": 0.872, "its_standard_error_over_the_cells": 0.01, "by_cell_at_300_k_w_per_m_k": {"1": 0.871, "2": 0.817, "3": 0.879, "4": 0.86, "5": 0.895, "6": 0.911}, "thermal_diffusivity_at_300_k_mm2_per_s": 0.332, "by_temperature_w_per_m_k": {"100 K": 0.4, "150 K": 0.576, "200 K": 0.71, "250 K": 0.805, "300 K": 0.872, "400 K": 0.955, "500 K": 1.0, "600 K": 1.03}, "notes_on_the_results": {"cautions": ["In cell 2, some interpolated modes away from Γ are imaginary, and are left out."]}}, "minimum_thermal_conductivity": {"method": "Cahill and Pohl's formula, for comparison, with the speeds of sound from Voigt's averages of VASP's r²SCAN+rVV10 elastic constants. For those a learned potential proposed how the ions follow a strain.", "known_error": "For about 75 oxides and nitrides, the value at 300 K was a median 1.0 times the measured one, and 0.7 to 1.6 for eight in ten. Such cells' Young's moduli average about a fifth under the measured ones, so the speeds are probably a tenth low.", "longitudinal_and_transverse_speeds_km_per_s": [5.25, 2.74], "at_300_k_w_per_m_k": 1.0, "at_high_temperature_w_per_m_k": 1.1}, "thermodynamics": {"method": "Our harmonic sums over the same r²SCAN+rVV10 modes of our DFT code, at constant volume.", "known_error": "They weren't checked against measurements. They leave out anharmonicity, expansion, the glass transition and the configurational entropy.", "heat_capacity_j_per_g_k": {"100 K": 0.136, "150 K": 0.212, "200 K": 0.273, "250 K": 0.319, "300 K": 0.352, "400 K": 0.394, "500 K": 0.417, "600 K": 0.431}, "vibrational_entropy_at_300_k_j_per_k_and_mole_of_atoms": 19.0, "zero_point_energy_mev_per_atom": 68.9}, "vibrations": {"method": "Our sums over the same harmonic r²SCAN+rVV10 modes and Allen–Feldman diffusivities of our DFT code, with the cells pooled. A participation ratio is 1 where all atoms share a mode's energy equally.", "known_error": "They weren't checked against measurements. In four cells of various glasses, VASP's wavenumbers agreed within about 5 cm⁻¹ (root mean square). So small a cell describes the lowest band poorly, and overstates a localised mode's participation ratio.", "columns": ["per cent of the modes", "their mean diffusivity in mm²/s", "per cent of the conductivity at 300 K", "their mean participation ratio at Γ", "per cent of the infrared intensity at Γ, by the Born charges of every cell"], "by_wavenumber_per_cm": {"0 to 50": [1.3, 1.045, 5.3, 0.15, 0.1], "50 to 100": [7.1, 0.489, 13.6, 0.21, 0.8], "100 to 150": [8.9, 0.353, 12.3, 0.23, 1.7], "150 to 200": [7.9, 0.319, 9.5, 0.31, 3.4], "200 to 250": [7.3, 0.305, 8.1, 0.37, 6.9], "250 to 300": [7.5, 0.325, 8.4, 0.38, 10.0], "300 to 350": [7.9, 0.323, 8.4, 0.38, 11.7], "350 to 400": [8.3, 0.322, 8.2, 0.39, 13.6], "400 to 450": [8.0, 0.311, 7.1, 0.38, 13.8], "450 to 500": [7.5, 0.3, 5.9, 0.36, 11.9], "500 to 550": [7.5, 0.265, 4.8, 0.33, 9.8], "550 to 600": [6.2, 0.245, 3.4, 0.3, 6.8], "600 to 650": [4.9, 0.219, 2.1, 0.25, 4.0], "650 to 700": [3.5, 0.198, 1.2, 0.23, 2.0], "700 to 750": [3.4, 0.205, 1.1, 0.2, 1.7], "750 to 800": [2.1, 0.121, 0.4, 0.11, 1.1], "800 to 850": [0.7, 0.116, 0.1, 0.07, 0.6], "850 to 900": [0.1, 0.019, 0.0, 0.02, 0.1]}}, "dielectric_response": {"method": "Perturbation theory in r²SCAN+rVV10 by our DFT code, on a shifted 2×2×2 mesh, with the ions' part from the harmonic modes at Γ. One soft mode can dominate that part in a cell, so these are medians over every cell.", "known_error": "These weren't themselves checked against measurements. In 356 oxide cells both constants were a median 2% above those of a method in VASP, whose static constant erred by about 25% against measured oxides. That one was 1.6 to 1.8 times too high for five of nine films with much La or Zr, and only 0.4 to 0.6 of the four highest measured constants, those of Nb₂O₅, SrTa₂O₆, LaLuO₃ and a bismuth borate.", "electronic_dielectric_constant": 3.84, "static_dielectric_constant": 17.3, "mean_born_charges_e": {"Hf": 4.75, "Mg": 2.13, "O": -2.31}}, "run_times": ["r²SCAN+rVV10 relaxation, perturbation theory with a field and Allen–Feldman sums in our DFT code, 6 runs (98 to 100 atoms): 584 to 930 s each on 16 vCPUs (AMD EPYC)."]}